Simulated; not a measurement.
{"step": "Sc(MeCp)3* → Sc(MeCp)2* + (MeCp)*", "covered_by": "C2H5*, 7 in the cell, or 3.4 a nm²", "abbreviations": {"MeCp": "methylcyclopentadienyl, C6H7"}, "face": "Al₃Sc(111)", "about": "Part of a network of reactions for the thermal atomic layer deposition of Al3Sc on itself. The slab was cut from the crystal at rev-vdW-DF2's lattice (a = 4.094 Å), and is 7.3 Å thick, with its lowest 50% of atoms held and Al and Sc outermost. In rev-vdW-DF2 it had the lowest surface energy of 9 endings of 5 low-index faces that aren't polar, each in its smallest cell, at chemical potentials midway between those of the film's equilibria with its two neighbouring solids. In rev-vdW-DF2's tests of this slab with Cl, CO and an adatom, a finer k-mesh than the energies' moved an energy of adsorption by up to 0.03 eV (2.3%), a wider cell (where the site was the same) by 0.04 eV (2.8%), and more held layers by 0.11 eV (7.6%), where the percentages are of those energies' mean size.", "method": "Plane-wave PAW DFT in our DFT code. rev-vdW-DF2 made the structures and vibrations, from starts that learned potentials proposed, and r²SCAN+rVV10, optB88-vdW and RPBE are single points on those structures. optB88-vdW is close kin to rev-vdW-DF2, so their agreement shows little. RPBE has no dispersion, so it binds large fragments too weakly, to the slab and to each other. A star marks what is adsorbed. Energies are electronic, with no zero-point energy unless they say so. PET-MAD ran with D3 dispersion. The slab is Al84Sc28, with its lowest 56 atoms held, in a cell of 2.03 nm² by 27.5 Å, with a dipole correction. Its k-mesh is 2×2 shifted for structures and 2×2 shifted for energies, which are extrapolated from a Gaussian smearing of 0.2 eV. Each energy had a search for lower electronic states. rev-vdW-DF2's also tested for a magnet, and the other methods have spin only where it found one. In a bond or a structure the slab's atoms are marked (s) and the layer's (l), and z is from the slab's highest atom under the layer alone. Atoms count as bonded within 1.22 times the sum of their covalent radii plus 0.1 Å, and hollows of different stacking aren't told apart. Wavenumbers are with the slab held still, so by the reduced mass the stretch of a bond to one of its atoms is too low, by up to about half where that atom is much the lighter. The layer is held still too, so the stretch of a heavy atom's bond to one of its light atoms can be several times too low. The layer's copies are spectators, and whatever the equation names is added to them. Every structure has that same count, which stay whole on the slab but are arranged anew, and its energy is taken against the layer alone, as its own search arranged it, which needn't be the lowest way. What is added can squeeze the spectators into the rest of a small cell, which can cost more than on a wide face at this coverage. Only a metal atom that is added, bare or in a complex, may bond to spectators, and not if one of its ligands is their like. Any other bond to one counts as another species, and so as another step. Whether such a layer would form, or last at a process's temperature, isn't tested here. Each reactant and product is at its lowest found, in a cell of its own with the whole layer. But Sc(MeCp)3* was sought by landing the free molecule, so a lower form may lie behind a barrier. A path may pass through such a form, and the values still count from the given one.", "the_layer_alone_in_rev-vdW-DF2": {"copies_by_their_bonds": {"C to 1 Al and 1 Sc; H to 1 Sc": 4, "C to 1 Al and 1 Sc; C to 1 Sc": 3}}, "search": "The learned potential PET-MAD began 32 scans, tried tops in 32 further arrangements of the spectators, and refined the lowest. DFT tried 4 of its lowest paths, and a lower one may exist. Moves between sites, of the spectators too, are taken to be faster than the step.", "known_errors": ["Against 15 barriers of small molecules on Ru, Rh, Ir and NiAl, derived from measurements (three are those of functionals that match molecular beams, one of them RPBE), the mean absolute error was 0.41 eV (46% of the mean size) in rev-vdW-DF2, 0.50 (55%) in r²SCAN+rVV10, 0.35 (39%) in optB88-vdW and 0.16 (18%) in RPBE. On average rev-vdW-DF2 put the 7 from the gas 0.56 eV (77%) too low, the 5 splittings on the surface 0.29 eV (31%) too low and the 3 recombinations 0.28 eV (22%) too high. In rev-vdW-DF2, 29 differences between them of over 0.2 eV (0.87 on average) were 58% off, and 86% had the right sign. So rev-vdW-DF2 missed our pass mark (0.2 eV and 25%, with differences under 50% off and 85% right in sign). RPBE met it. Trends between faces are barely tested. No measured case had a halogen, a precursor or a large ligand, or was on Mo or a silicide.", "In all 26 whole reactions that were checked against tabulated enthalpies (of metal halides, carbonyls and RuO₄), all four methods put the way from the gaseous precursor to the film too far uphill, by a mean 1.6 to 1.9 eV a molecule (47% to 57% of the mean size). Their spread doesn't show this error, and how it's shared among the steps is unknown.", "That check is of clean faces. Among spectators only two values were checked, water's binding among O on Ru and CO's barrier to burning among O on Rh (with 0.44 of a layer, against the measured 0.5), and the mean absolute error was 0.18 eV (20% of the mean size) in rev-vdW-DF2, 0.33 (37%) in r²SCAN+rVV10, 0.18 (21%) in optB88-vdW and 0.27 (30%) in RPBE. These are too few for a pass.", "A lower arrangement may exist. A fragment that is no step's reactant has seldom had such a start.", "Of 161 random states and tops on covered faces, a search twice as long from another seed found one lower by over 0.1 eV for 29 (18%), by 1.12 eV at most, and only a higher one for 25. It found one for 1 of the 2 that had none.", "In 14 random cases with no spin in the narrower cells, VASP's r²SCAN+rVV10 gave the saddles' heights over their two ends within 0.008 eV of this program's on average (1.0% of their mean size), and 0.04 eV at worst."], "outcome": "On the lowest proposed path DFT couldn't converge this step's saddle, so the barrier is only an estimate, which may be too high or too low. The top is no stationary point: DFT relaxed it with its reacting coordinates held where PET-MAD's path was highest, and with springs on any other bond within the adsorbate that was about to part. Its distances from the slab were held too, as a first relaxation slid away from that point or was otherwise unsound. ", "in_rev-vdW-DF2": {"apart": {"Sc(MeCp)3*": "C to 1 Sc (×5)"}, "at_the_top": {"bonds_to_the_slab_Å": {"Sc1–Al(s)": [3.31], "C37–Al(s)": [2.2]}, "own_bonds_Å": {"Sc1–C6": 2.5, "C2–C6": 1.5, "Sc1–C7": 2.46, "C6–C7": 1.42, "Sc1–C9": 2.48, "C7–C9": 1.42, "Sc1–C11": 2.5, "C9–C11": 1.42, "Sc1–C13": 2.51, "C6–C13": 1.42, "C11–C13": 1.42, "Sc1–C19": 2.5, "C15–C19": 1.5, "Sc1–C20": 2.46, "C19–C20": 1.42, "Sc1–C22": 2.45, "Sc1–C24": 2.48, "C22–C24": 1.42, "Sc1–C26": 2.51, "C19–C26": 1.42, "C24–C26": 1.41, "C28–C32": 1.49, "C33–C35": 1.39, "C35–C37": 1.45, "C32–C39": 1.4, "C37–C39": 1.46}, "bader_charge_e": -0.42, "bader_charges_e": {"Sc1": 1.58, "C2": 0.03, "C6": -0.12, "C7": -0.19, "C9": -0.19, "C11": -0.17, "C13": -0.13, "C15": 0.04, "C19": -0.13, "C20": -0.19, "C22": -0.2, "C24": -0.16, "C26": -0.13, "C28": 0.03, "C32": -0.03, "C33": -0.06, "C35": -0.12, "C37": -0.47, "C39": -0.14}, "work_function_eV": {"the_layer_alone": 3.45, "with_it": 3.16}, "wavenumbers_cm-1": "40i 31 46 53 62 67 72 82 87 92 100 112 130 132 156 170 181 186 195 218 250 257 284 290 324 329 329 336 345 389 585 594 597 598 603 609 619 625 629 684 694 748 753 767 778 787 817 832 837 839 844 845 866 882 915 925 927 958 962 966 991 1005 1012 1012 1014 1022 1030 1043 1049 1057 1062 1069 1206 1217 1221 1227 1232 1232 1288 1340 1344 1350 1357 1360 1368 1369 1381 1399 1402 1404 1427 1433 1437 1444 1452 1453 1478 1481 1500 2922 2930 2935 2963 2973 2976 2981 3001 3013 3014 3038 3046 3082 3087 3101 3108 3118 3128 3129 3134 3145", "to_the_nearest_spectators_Å": ["H30–H(l) 2.09", "H18–H(l) 2.21", "H34–H(l) 2.27"]}}, "notes": ["The clean face's top is no saddle.", "In RPBE the reactant lies above the free molecule at this structure, so barriers and rates from that state mean little there."], "doubts": ["Some of these results are doubtful; see the notes after them."], "notes_on_the_results": {"doubts": ["Sc(MeCp)3*, with the layer, moves an atom of the slab by about 0.77 Å, so it doesn't simply lie on the face as that was cut."]}, "run_times": ["a search for a fragment's layers with the learned potential PET-MAD (287 atoms): 15,660 s on 16 vCPUs (Intel Xeon).", "anneals by molecular dynamics, and relaxations with a learned potential, and not DFT (161 atoms): 42 s on one shared H100.", "relaxations with a learned potential, and not DFT (161 atoms): 2 s on one shared H100.", "rev-vdW-DF2 relaxation of a slab in our DFT code, 4 runs (161 atoms): 114 to 384 s each on 16 vCPUs (AMD EPYC, Intel Xeon).", "rev-vdW-DF2 single point on a slab in our DFT code, with a search for lower electronic states, 4 runs (161 to 201 atoms): 58 to 582 s each on 16 vCPUs (AMD EPYC, Intel Xeon).", "a search for a fragment's poses with the learned potential PET-MAD (152 atoms): 3,182 s on 16 vCPUs (AMD EPYC).", "a search for a step's saddles with the learned potential PET-MAD, 2 runs (152 to 201 atoms): 4,367 to 5,645 s each on 16 vCPUs (AMD EPYC, Intel Xeon).", "a search for a fragment's poses among spectators with the learned potential PET-MAD (201 atoms): 1,431 s on 16 vCPUs (AMD EPYC).", "rev-vdW-DF2 search for a saddle and its ends in our DFT code, with the learned potential PET-MAD choosing the steps (201 atoms): 8,016 s on 16 vCPUs (Intel Xeon).", "r²SCAN+rVV10 single point on a slab in our DFT code, with a search for lower electronic states, 2 runs (161 to 201 atoms): 395 to 455 s each on 16 vCPUs (Intel Xeon).", "optB88-vdW single point on a slab in our DFT code, with a search for lower electronic states, 2 runs (161 to 201 atoms): 80 to 99 s each on 16 vCPUs (Intel Xeon).", "RPBE single point on a slab in our DFT code, with a search for lower electronic states, 2 runs (161 to 201 atoms): 29 to 63 s each on 16 vCPUs (AMD EPYC, Intel Xeon).", "rev-vdW-DF2 relaxation of a held top in our DFT code, with the learned potential PET-MAD choosing the steps (201 atoms): 348 s on 16 vCPUs (Intel Xeon).", "rev-vdW-DF2 force constants of an adsorbate by finite differences in our DFT code, 7 runs (201 atoms): 1,226 to 2,623 s each on 16 vCPUs (Intel Xeon)."]}